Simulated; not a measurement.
{"formula": "TlBr", "space_group": "Pm-3m", "property": "an insulator's quasiparticle gap, as photoemission measures it", "method": {"name": "G₀W₀, starting from the crystal as relaxed in r²SCAN+rVV10", "program": "dft", "settings": {"start": "PBE"}, "as_run": ["G₀W₀ from PBE, by the DFT code, on the structure that r²SCAN+rVV10 relaxed in the DFT code, with the screening's full dependence on frequency and without spin–orbit coupling or phonons."], "by_quantity": ["band gap, least direct gap: G₀W₀ from PBE"], "in_general": "One step of many-body perturbation theory corrects a starting functional's band edges for screened exchange and correlation. Excitons, phonons and spin–orbit coupling, which usually lower absorption edges, are left out. Started from r²SCAN it averaged 0.1 eV above 24 simple solids' measured gaps, and started from HSE06 0.3, scattering by 0.2. From r²SCAN, shallow filled d levels left gaps too narrow, by 1.4 eV in CuCl and 0.5 in ZnO, probably partly because our basis is incomplete. The DFT code calculates the quasiparticle levels. Our own scripts extrapolate them in plane waves and k-points, interpolate the corrections onto the crystal's denser bands, and for heavy atoms may estimate spin–orbit coupling from its effect in r²SCAN.", "caveats": ["One step of GW depends on its start. From PBE it usually leaves gaps too narrow, most with shallow filled d levels, or where it more than doubles PBE's gap."]}, "notes": ["G₀W₀ from PBE, by the DFT code, on the structure that r²SCAN+rVV10 relaxed in the DFT code, with the screening's full dependence on frequency and without spin–orbit coupling or phonons."], "structure": {"cell": {"a": 3.946}, "sites": [["Tl", "1a", 0, 0, 0], ["Br", "1b", 0.5, 0.5, 0.5]], "relaxed_in": "r²SCAN+rVV10", "starting_structure": "a measured one from the Crystallography Open Database"}, "values": {"band_gap_by_G₀W₀_from_PBE_in_eV": 3.03, "least_direct_gap_by_G₀W₀_from_PBE_in_eV": 3.03, "excess_of_the_least_direct_gap_over_the_band_gap_by_G₀W₀_from_PBE_in_eV": 0}, "notes_on_the_results": {"notes": ["Band gap by G₀W₀: 3.03 eV, direct, at X.", "In PBE, G₀W₀'s two edge states lie 1.78 eV apart. With bare exact exchange in place of PBE's exchange and correlation they would lie 7.3 eV apart, so screening takes back 4.3 eV. The quasiparticles' weights Z are 0.77 at the top and 0.81 at the bottom.", "Convergence: 256 k-points, with the screening and the empty bands cut off at 100 eV, give an unconverged 2.73 eV. Extrapolating the mesh, from 128 and 256 points, changes that by +0.01 eV. Extrapolating the basis, by runs with harder PAW files and cutoffs of up to 600 eV on a coarser mesh, changes it by +0.29 eV. The numerical error is about ±0.06 eV, mostly from the basis.", "Spin–orbit coupling narrows r²SCAN's gap by 0.76 eV."], "on_the_method": {"caveats": ["The numerical error is about ±0.06 eV, mostly from the basis."], "uncertainty_of_the_calculation": {"band gap": "0.06 eV"}}}, "run_times": {"this_calculation": ["G₀W₀@PBE quasiparticle energies with their ground state, 6 runs (2 atoms): from 4 s (2×2×2 k-mesh, 150 bands, 100 eV screening cutoff) to 4.0 min (2×2×2 k-mesh, 1,135 bands, 400 eV screening cutoff) on 4 vCPUs, summing to 6.8 min.", "G₀W₀@PBE quasiparticle energies with their ground state (2 atoms, 2×2×2 k-mesh, 2,070 bands, 600 eV screening cutoff): 4.8 min on 16 vCPUs (AMD EPYC).", "r²SCAN+rVV10 single point with band energies (2 atoms, 128 k-points, bands at 17 k-points): 2 s on 4 vCPUs (Intel Xeon).", "r²SCAN single point, 2 runs (2 atoms): 1 s (128 k-points) and 1 s (686 k-points) on 4 vCPUs (Intel Xeon).", "r²SCAN single point with band energies, 2 runs (2 atoms, 128 k-points): 1 s (bands at 45 k-points) and 1 s (bands at 6 k-points) on 4 vCPUs (Intel Xeon).", "r²SCAN+SOC single point with band energies (2 atoms, 128 k-points, with a search for the band edges over many further k-points): 7 s on 4 vCPUs (Intel Xeon).", "Together these used 1.7 vCPU-hours."]}}